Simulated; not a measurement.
{"formula": "PtF4", "space_group": "Fdd2", "property": "point defect", "of": {"defect": "O on F's site", "site": ["F", "16b", 0.1199, 0.0878, 0.2601]}, "method": {"name": "HSE06 supercell at one k-point, with the atoms held where r²SCAN left them after a search in PBEsol, and corrected for its size", "program": "VASP 6.6.1, with our DFT code for the band gap and the permittivities, and pydefect 0.10.1 for the correction", "known_error": "Only two deep acceptors' levels were checked, which were 0.06 and 0.13 eV deeper than measured."}, "notes": ["Charges from +1 to −1 were calculated, in a supercell of 60 atoms whose images lie 9.6 Å apart. There, at one mean-value k-point, away from Γ, VASP relaxed nine defect structures with PBEsol, and then, with r²SCAN, the best at each charge that the defect held. A relaxation stops, often at its first step in the second functional, once it is predicted to gain under 4 meV more in the first or 8 meV in the second, and that gain is counted. One that runs out of steps may have up to 50 meV left. The size correction (after Kumagai and Oba) uses a static permittivity of 3.4 to 5.0 by axis. Of two sites it is on the one that is lowest at a charge of −1, by 1.42 eV in PBEsol. Its other charges were started only there, and on another site its levels may differ.", "Only the nearest neighbours are listed, so longer bonds may be left out.", "In such a compound of Pt, HSE06's gap may be too wide as well as too narrow, and the levels' depths err with it.", "The remaining notes are on the crystal's structure and ground state.", "In our tests on compounds of Rh, Ir, Pd, Pt or Au with oxygen or a halogen, the gap in r²SCAN was typically 30 to 50% narrower than HSE06's, which may itself be too wide.", "With spin–orbit coupling a gap in r²SCAN is usually too narrow, so it needn't be nearer the real one than the gap without."], "caution": "Some of these results are doubtful; see the notes after them.", "values": {"host_band_gap_eV": 3.43, "stable_charges": [0, -1], "transition_levels": [{"charges": "0/-1", "above_valence_band_eV": 2.62, "below_conduction_band_eV": 0.81}]}, "structure": {"cell": {"a": 9.289, "b": 9.564, "c": 5.739}, "sites": [["Pt", "8a", 0, 0, 0], ["F", "16b", 0.1181, 0.0858, 0.7768], ["F", "16b", 0.1199, 0.0878, 0.2601]], "relaxed_in": "r²SCAN", "starting_structure": "a measured one from the Crystallography Open Database"}, "ground_state": {"method": "r²SCAN", "program": "our DFT code", "energy_above_hull_meV_per_atom": 0, "magnetic_order": "none"}, "notes_on_the_results": {"notes": ["VASP then ran HSE06 on three of the defect's structures and on the perfect cell, with the atoms held. Those are the states that were stable in r²SCAN or might become so, and the hybrid hasn't tested any other charge. The valence-band top is the perfect cell's highest level, moved by r²SCAN's step from its k-point to the true top, and the gap of 3.4 eV is HSE06's by our DFT code. These values leave out spin–orbit coupling, which narrows the ground state's gap by 0.13 eV.", "As the Fermi level rises through the gap, the defect's charge goes from 0 to −1. (0/−1) lies 2.62 eV above the valence-band top and 0.81 eV below the conduction-band bottom. No positive state was found to be stable in the gap.", "Counting from the valence-band top, the study from r²SCAN's energies, in the same gap, has (+1/0) at 0.50 eV; (0/−1) at 2.71 eV.", "At a charge of −1, it has 2 Pt at 1.92 to 1.96 Å, where F had 2 Pt at 1.97 to 2.04 Å. At a charge of 0, with one unpaired electron and 68% of the atoms' spin on one O, it has 2 Pt at 1.89 to 1.93 Å, where F had 2 Pt at 1.97 to 2.04 Å.", "At a charge of 0, HSE06 leaves a force of 0.7 eV/Å, net of any in the perfect cell, on an atom, so that state might gain up to some tenths of an eV by relaxing."]}, "run_times": {"this_property": ["Our DFT code, r²SCAN single point (10 atoms, 72 k-points): 7 s on 4 vCPUs (AMD EPYC).", "Our DFT code, HSE06 single point with band energies (10 atoms, 105 k-points, bands at 3 k-points): 53 s on 16 vCPUs (AMD EPYC).", "Our DFT code, r²SCAN single point with band energies (10 atoms, 189 k-points, bands at 4 k-points): 26 s on 4 vCPUs (Intel Xeon).", "Our DFT code, r²SCAN DFPT Γ-point phonons, permittivity and Born charges with their ground state (10 atoms, 5×5×5 k-mesh, further k-points of its own for the field's response): 24 s on 16 vCPUs (AMD EPYC).", "pydefect, finite-size charge corrections, 11 runs: 2 to 3 s each on 4 vCPUs (AMD EPYC), summing to 28 s.", "Its runs, timed or not, include those on the perfect crystal, and the semilocal search for the defect's structures."]}}